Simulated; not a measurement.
{"formula": "La6WO12", "space_group": "R-3", "property": "surface energy and band edges", "of": {"face": "(0 0 0 1)", "termination": "3 O, with 3 O at 0.35 Å and 3 La at 0.88 Å beneath it as cut"}, "method": {"name": "r²SCAN on a slab, with HSE06 for the band edges that are marked so", "program": "dft", "known_error": "In our tests on ten faces, ionisation energies were on average 0.4 eV off in HSE06 and 0.8 in r²SCAN, and up to 1.1 and 1.7 too low (MgO), and seven faces' affinities 0.3 and 0.4 eV off on average, and up to 0.9 and 1.2; the surface energy is untested."}, "notes": ["The band edges are the crystal's own, and leave out the face's states in the gap.", "The cut breaks 13.0 La–O (2.44 to 2.56 Å) bonds per nm², for the two new faces together.", "The slab is bare and stoichiometric. A learned potential (PET-OMat) chose its cut and starting positions, from which r²SCAN relaxed it, with its middle held. A reconstruction may have been missed.", "The values leave out spin–orbit coupling.", "The remaining notes are on the crystal's structure and ground state.", "In a wide-gap oxide of Ti, V, Nb, Ta, Mo or W, the gap in r²SCAN is typically 0 to 15% below the measured edge of absorption, by our tests."], "values": {"surface_energy_J_per_m2": 0.7, "ionisation_energy_eV": 5.76, "electron_affinity_eV": 2.17, "ionisation_energy_hse06_eV": 6.43, "electron_affinity_hse06_eV": 1.84, "gap_at_face_eV": 3.36, "filled_surface_states_above_valence_top_eV": 0.23, "tensile_surface_stress_averaged_over_directions_N_per_m": 1.3, "outer_atoms_move_out_from_slab_middle_A": {"O": -0.16}}, "structure": {"cell": {"a": 10.305, "c": 9.935}, "sites": [["La", "18f", 0.0477, 0.2561, 0.6487], ["W", "3a", 0, 0, 0], ["O", "18f", 0.0371, 0.2277, 0.4045], ["O", "18f", 0.04, 0.175, 0.8937]], "relaxed_in": "r²SCAN", "starting_structure": "a calculated one from the Alexandria database", "slab": {"atoms": 114, "thickness_A": 19.9, "surface_cell": {"a": 10.31, "b": 10.31, "gamma": 60.0}}}, "ground_state": {"method": "r²SCAN", "program": "dft", "energy_above_hull_meV_per_atom": 0, "magnetic_order": "none"}, "run_times": {"this_property": ["The learned potential PET-OMat, first guess at the structure, which DFT may not use (19 atoms): 11 s on 4 vCPUs (AMD EPYC).", "The learned potential PET-OMat, screening and relaxations of candidate slabs, 3 runs (at most 128 atoms): from 2.1 min (1 face) to 8.1 min (15 faces) on 16 vCPUs (AMD EPYC), summing to 14 min.", "r²SCAN relaxation in a fixed cell, 6 runs (cell with vacuum): from 25 s (38 atoms, 6 k-points, 9 steps) to 3.4 min (171 atoms, 3 k-points, 10 steps) on 16 vCPUs (AMD EPYC), summing to 7.6 min.", "r²SCAN single point, 8 runs (cell with vacuum): from 16 s (38 atoms, 9 k-points) to 76 s (171 atoms, 3 k-points) on 16 vCPUs (AMD EPYC), summing to 5.0 min.", "r²SCAN single point, 4 runs: from 10 s (19 atoms, 32 k-points) to 36 s (38 atoms, 4 k-points, cell with vacuum) on 4 vCPUs (AMD EPYC), summing to 82 s.", "r²SCAN single point with band energies, 3 runs (cell with vacuum): from 48 s (114 atoms, 4 k-points, bands at 6 k-points) to 3.6 min (171 atoms, 3 k-points, bands at 11 k-points) on 16 vCPUs (AMD EPYC), summing to 5.3 min.", "r²SCAN single point with band energies (19 atoms, 3×3×3 k-mesh, bands at 1 k-point): 8 s on 4 vCPUs (AMD EPYC).", "HSE06 single point with band energies (19 atoms, 3×3×3 k-mesh, bands at 3 k-points): 22 s on 16 vCPUs (AMD EPYC).", "HSE06 single point, 2 runs (4 k-points, cell with vacuum): 9.1 min (38 atoms) and 46 min (76 atoms) on 16 vCPUs (AMD EPYC).", "HSE06 single point (114 atoms, 2 k-points, cell with vacuum): 2.6 h on 32 vCPUs (Intel Xeon).", "Together these used 106 vCPU-hours.", "These runs were for 3 cuts of its faces together."]}}